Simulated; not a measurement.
{"formula": "Co5RhAl6", "space_group": "Cmmm", "property": "orbital make-up of the electronic states", "method": {"name": "r²SCAN, with Löwdin's projections of the states", "program": "our DFT code", "known_error": "In our tests on 61 crystals, our DFT code and VASP agreed within 0.05 eV on a centre and 1 point on a share nine times in ten, but another choice of orbitals often changes a share by 10 to 60% of itself, and typically moves a centre by 0.1 eV, or by 0.3 for an early metal's d and 0.7 for a metal's p."}, "notes": ["Our DFT code projects the states on free atoms' orbitals, made orthogonal by Löwdin's method, and our own script averages over energy, so counts and shares are approximate.", "A shell's centre is the mean energy of the middle 80% of its filled states, over all its element's atoms, and its marks are the means around their 10% and 90% points. Its count includes its share of the bonds, so a formally empty shell has one too.", "Energies are from the Fermi level, and states are counted down to −12 eV, or −17 for Al 3p. A shell may have gaps between its marks, so its centre is a mean and needn't be a level. Weight in a distant band can pull a mark far out, and the centre too.", "Densities of states are of both spins, and are converged to about 5%, except beside narrow peaks and in dips. Those at the Fermi level are averaged over about 0.1 eV, so beside a steep edge they take in its tail.", "The rest of the states lies in shells that aren't named, such as most elements' outer s, or in no orbital, as between the atoms. Most metals' empty p shells aren't projected on, so their neighbours' counts and shares take in part of that weight.", "The remaining notes are on the crystal's structure and ground state.", "r²SCAN puts the magnetic metals Cr, Fe and Co too low in energy beside many of their compounds, so one that has been made can seem unstable, most of all where that element is among its competing phases.", "r²SCAN can give a metal moments that are too large, or that the real one lacks, and can choose the wrong order."], "caution": "The crystal's structure or ground state is in some doubt; see the notes after the results.", "values": {"filled_shells": {"Co 3d": {"electrons_per_atom": 8.1, "centre_eV": -2.07, "lower_mark_eV": -4.0, "upper_mark_eV": -1.1}, "Rh 4d": {"electrons_per_atom": 8.5, "centre_eV": -3.62, "lower_mark_eV": -5.9, "upper_mark_eV": -1.6}, "Al 3p": {"electrons_per_atom": 2.3, "centre_eV": -4.48, "lower_mark_eV": -8.3, "upper_mark_eV": -1.5}}, "states_at_the_fermi_level_per_eV_per_atom": 0.19, "mean_states_per_eV_per_atom_in_ranges_from_the_fermi_level": {"−1.5 to 0 eV": 0.83, "−0.3 to 0 eV": 0.19, "0 to 0.3 eV": 0.25, "0 to 1.5 eV": 0.45}, "shares_at_the_fermi_level_percent": {"Co 3d": 59, "Al 3p": 23, "Rh 4d": 7, "the rest": 11}, "states_at_the_fermi_level_per_eV_per_atom_of_its_element": {"Co 3d": 0.26, "Rh 4d": 0.15, "Al 3p": 0.087}}, "structure": {"cell": {"a": 4.064, "b": 12.198, "c": 5.69}, "sites": [["Co", "2a", 0, 0, 0], ["Co", "4i", 0, 0.3334, 0], ["Co", "4j", 0, 0.3329, 0.5], ["Rh", "2d", 0, 0, 0.5], ["Al", "4l", 0, 0.5, 0.2425], ["Al", "8n", 0, 0.1693, 0.2467]], "relaxed_in": "r²SCAN", "starting_structure": "a calculated one from the Alexandria database"}, "ground_state": {"method": "r²SCAN", "program": "our DFT code", "energy_above_hull_meV_per_atom": 13, "magnetic_order": "antiferromagnetic", "kind_of_order_is_decided_in_this_method": false}, "notes_on_the_results": {"notes": ["Within 1.5 eV of the Fermi level the density of states, per eV and atom and averaged over about 0.1 eV, is highest (2.10) at the lower end of that range. Within 1.5 eV of the Fermi level it is lowest (0.18) at −0.05 eV.", "The remaining notes are on the crystal's structure and ground state.", "The magnetic order is undecided, since the lowest states are too close to rank with confidence.", "In its magnetic order, a distortion strains the crystal by up to 1.2%, which is averaged out in the structure that is given."]}, "run_times": {"this_property": ["Our DFT code, r²SCAN single point with density of states (24 atoms, 180 k-points, 1,188-point k-mesh for the density of states, spin-polarised): 2.5 min on 16 vCPUs (AMD EPYC)."]}}